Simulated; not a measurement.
{"formula": "Ba2Au2SbAs", "space_group": "P-6m2", "property": "electric field gradients and quadrupole couplings", "method": {"name": "r²SCAN+rVV10", "program": "dft", "known_error": "These runs use's own PAW data, which differ from the ground state's."}, "notes": ["The gradients are for atoms at rest. Vzz is the tensor's principal value of largest size. A coupling is the size of eQVzz/h, for the isotope's tabulated quadrupole moment Q (Stone, IAEA, INDC(NDS)-0833, 2021). A site's number counts its element's sites in the structure's order.", "Spin–orbit coupling is left out, which can move the gradients at and beside Au and Sb. In our tests it moved some heavy elements' by next to nothing, and Bi's in Bi₂Se₃ by over half."], "caution": "Some of these results are doubtful; see the notes after them.", "values": {"sites": {"Ba": {"Vzz_1e21_V_per_m2": -1.71, "asymmetry": 0.0, "isotope": "137Ba", "quadrupole_coupling_size_MHz": 9.78, "highest_NQR_line_MHz": 4.89}, "Au1": {"Vzz_1e21_V_per_m2": 42.5, "asymmetry": 0.0, "Vzz_axis": "along c", "isotope": "197Au", "quadrupole_coupling_size_MHz": 562, "highest_NQR_line_MHz": 281}, "Au2": {"Vzz_1e21_V_per_m2": 47.5, "asymmetry": 0.0, "Vzz_axis": "along c", "isotope": "197Au", "quadrupole_coupling_size_MHz": 629, "highest_NQR_line_MHz": 314}, "Sb": {"Vzz_1e21_V_per_m2": -21.6, "asymmetry": 0.0, "isotope": "121Sb", "quadrupole_coupling_size_MHz": 283, "highest_NQR_line_MHz": 85.0}, "As": {"Vzz_1e21_V_per_m2": -21.1, "asymmetry": 0.0, "isotope": "75As", "quadrupole_coupling_size_MHz": 158, "highest_NQR_line_MHz": 79.2}}}, "structure": {"cell": {"a": 4.67, "c": 9.172}, "sites": [["Ba", "2g", 0, 0, 0.24], ["Au", "1c", "1/3", "2/3", 0], ["Au", "1f", "2/3", "1/3", 0.5], ["Sb", "1d", "1/3", "2/3", 0.5], ["As", "1e", "2/3", "1/3", 0]], "relaxed_in": "r²SCAN+rVV10", "starting_structure": "a calculated one from the Open Quantum Materials Database"}, "ground_state": {"method": "r²SCAN+rVV10", "program": "dft", "energy_above_hull_meV_per_atom": 14, "magnetic_order": "none"}, "notes_on_the_results": {"notes": ["By Löwdin's projections in the DFT code, Au1's d orbitals hold 9.67 electrons, and dxy + dx²−y² − (dxz + dyz)/2 − dz² is −0.04, with z along the axis of Vzz; Au2's d orbitals hold 9.69 electrons, and dxy + dx²−y² − (dxz + dyz)/2 − dz² is −0.04, with z along the axis of Vzz. These counts move charge from anions to cations, so they compare only between sites with like neighbours, and to about 0.03 electron. A positive imbalance makes Vzz more positive, but uneven p orbitals, which aren't counted, often outweigh it.", "The gradient at Au1 and Au2 is less sure than the known error says. Those of linear gold(I) were 11 to 38% too small, and those of square-planar gold(III) up to 1.9 mm/s off, most of all where the measured one is near zero.", "At Ba, Sb and As, a coarser mesh of k-points may change the gradient by up to a quarter, or by 0.04 × 10²¹ V/m² where it is small.", "The remaining notes are on the crystal's structure and ground state.", "The ground state's bands, in r²SCAN+rVV10, touch or overlap only slightly, and that functional can close a real gap."]}, "run_times": {"this_property": ["r²SCAN+rVV10 single point with electric field gradients (6 atoms, 2,700 k-points): 88 s on 4 vCPUs (Intel Xeon).", "r²SCAN+rVV10 single point with electric field gradients on a coarser k-mesh as a check (6 atoms, 1,372 k-points): 37 s on 4 vCPUs (Intel Xeon).", "r²SCAN+rVV10 single point (6 atoms, 726 k-points): 33 s on 4 vCPUs (AMD EPYC).", "Together these used 11 vCPU-minutes."]}}